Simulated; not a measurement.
{"formula": "GeSbTe", "space_group": "Pnna", "property": "Mössbauer parameters", "of": {"nucleus": "121Sb"}, "method": {"name": "r²SCAN+rVV10", "program": "dft", "known_error": "In our tests its isomer shifts missed 16 measured ones by 0.5 mm/s on average, and its quadrupole couplings missed 83 measured ones of various elements, three of them Sb's, by 10% in the median."}, "notes": ["The parameters are for atoms at rest. Velocities are for the γ ray of 37.13 keV. The coupling is eQVzz, for the ground level's tabulated quadrupole moment Q of −543 mb (Stone, IAEA, INDC(NDS)-0833, 2021).", "The isomer shift is against InSb, from the density at the nucleus by a straight line that is fitted to the measured shifts of 16 sites. In our tests that line put InSb itself at +0.47 mm/s, and not at zero. How well it ranks similar crystals hasn't been tested.", "Spin–orbit coupling is left out, which can move the gradients at and beside Sb and Te. In our tests it moved some heavy elements' by next to nothing, and Bi's in Bi₂Se₃ by over half.", "The remaining notes are on the crystal's structure and ground state.", "Without spin–orbit coupling, a narrow gap in r²SCAN+rVV10 of a compound of Sb, Te, Hg or Tl can be too wide as well as too narrow."], "values": {"sites": {"Sb": {"isomer_shift_mm_per_s": -2.4, "quadrupole_coupling_mm_per_s": 8.57, "Vzz_1e21_V_per_m2": -19.6, "asymmetry": 0.23, "Vzz_axis": "at 65° to its shortest bond (to Ge)"}}}, "structure": {"cell": {"a": 5.562, "b": 11.08, "c": 12.623}, "sites": [["Ge", "4c", 0.25, 0, 0.2396], ["Ge", "4d", 0.708, 0.25, 0.25], ["Sb", "8e", 0.0694, 0.5924, 0.8757], ["Te", "8e", 0.0684, 0.653, 0.3924]], "relaxed_in": "r²SCAN+rVV10", "starting_structure": "a guess, made by putting other elements into a known structure and scaling its cell"}, "ground_state": {"method": "r²SCAN+rVV10", "program": "dft", "energy_above_hull_meV_per_atom": 63, "magnetic_order": "none"}, "notes_on_the_results": {"notes": ["By Löwdin's projections, Sb's valence shell holds 1.73 s and 3.15 p electrons, of which the p orbital along the axis of Vzz holds 1.24 electrons, and the two across it 0.96 each on average. These counts move charge from anions to cations, so they compare only between sites with like neighbours, and to about 0.03 electron. In our tests such counts followed large changes of a gradient, but not always those of about 10%. In a few test crystals an s electron was worth about −19 mm/s of shift, and a p electron +1."]}, "run_times": {"this_property": ["r²SCAN+rVV10 single point with electric field gradients (24 atoms, 60 k-points): 22 s on 16 vCPUs (AMD EPYC).", "r²SCAN+rVV10 single point (24 atoms, 60 k-points): 32 s on 16 vCPUs (AMD EPYC).", "Together these used 14 vCPU-minutes."]}}